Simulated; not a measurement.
{"formula": "GdH3", "space_group": "P6_3/mmc", "property": "effective masses", "method": {"name": "r²SCAN without spin–orbit coupling or phonons, as the bare bands' conductivity masses, averaged over each edge's carriers at 300 K", "program": "The DFT code and BoltzTraP2 26.3.1", "known_error": "Our tests don't cover masses that fail their checks, or that are from a gap under 0.1 eV."}, "notes": ["Carrier masses, by BoltzTraP2 on the DFT code's bands in r²SCAN without spin–orbit coupling, whose gap is 0.06 eV. They are averaged over the carriers in all of a band edge's valleys at 300 K, with one relaxation time. The figures in these notes are only a guide, and aren't given as values.", "The magnetic cell is 4 times as large as the crystal's primitive cell. That folds the bands, so the next band can be the same one, brought from another wavevector.", "The remaining notes are on the crystal's structure and ground state.", "A real form can lie above another if it is made at high pressure or temperature. DFT can also misrank two forms, as r²SCAN puts rutile above anatase, and hcp Co above bcc.", "r²SCAN can choose the wrong magnetic order, or give one to a crystal that really has none."], "caution": "Some of these results are doubtful; see the notes after them.", "structure": {"cell": {"a": 3.72, "c": 6.701}, "sites": [["Gd", "2c", "1/3", "2/3", 0.25], ["H", "2b", 0, 0, 0.25], ["H", "4f", "1/3", "2/3", 0.5931]], "relaxed_in": "r²SCAN", "starting_structure": "a calculated one from the Materials Project"}, "values": {"electron_mass_mₑ": null, "hole_mass_mₑ": null}, "ground_state": {"method": "r²SCAN", "program": "dft", "energy_above_hull_meV_per_atom": 6, "magnetic_order": "antiferromagnetic", "kind_of_order_is_decided_in_this_method": false}, "notes_on_the_results": {"notes": ["Electrons: 0.41 mₑ in the ab plane and 0.49 along c, with a harmonic mean of 0.43. Their density-of-states mass, with all bands and valleys, is 0.69 mₑ. At the edge's own wavevector, the next band of its spin lies 0.77 eV higher. Among the states within 0.1 eV of the edge, that vertical distance falls to about 0.29 eV.", "Holes: 0.47 mₑ in the ab plane and 0.67 along c, with a harmonic mean of 0.52. Their density-of-states mass, with all bands and valleys, is 0.54 mₑ. At the edge's own wavevector, the next band of its spin lies 0.25 eV lower. Among the states within 0.1 eV of the edge, that vertical distance falls to about 0.15 eV.", "With a gap under 0.1 eV the masses are unsure, since a slight error in the levels could close it, or change a light mass greatly.", "The remaining notes are on the crystal's structure and ground state.", "The crystal lies 6 meV per atom above another structure of this formula, a measured one (COD 1520968) in space group P-3c1.", "The magnetic order is undecided, since the lowest states are too close to rank with confidence.", "In r²SCAN, a gap as narrow as this crystal's is often half the real one, or less."]}, "run_times": {"this_property": ["r²SCAN single point with band energies, 6 runs (32 atoms, 384 k-points, spin-polarised): from 35 s (bands at 39 k-points) to 64 s (bands at 320 k-points) on 16 vCPUs (AMD EPYC), summing to 4.8 min.", "BoltzTraP2, band interpolation and Boltzmann transport (32 atoms, 8 bands, 523 irreducible k-points): 12 s on 4 vCPUs (AMD EPYC).", "Together these used 78 vCPU-minutes."]}}